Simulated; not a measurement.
{"material": "amorphous As₂₃Si₁₆Sb₁₂Te₄₄.₁Se₄.₉", "family": "chalcogenide glasses", "design": {"Ge": 0, "As": 23, "Sb": 12, "Si": 16, "Ga": 0, "chalcogens": {"Te": 90, "Se": 10}}, "nominal_atomic_percent": {"As": 23, "Si": 16, "Sb": 12, "Te": 44.1, "Se": 4.9}, "method": "One small cell of this glass, which a learned potential quenched from the melt. r²SCAN-D3 in the DFT code relaxed the atoms without spin, in a cell whose volume the potential had set, and HSE06 was run on the result. A gap lies between a cell's highest filled and lowest empty levels at Γ. The gap without tail states leaves about four orbitals per hundred atoms out of each band. The formation energy is from the elements' crystals, with no correction. The quench is many orders of magnitude faster than any real melt's, and the glass has no hydrogen or pores, so a deposited film may be denser or lighter. This composition may crystallise or unmix when it is really melted. In tests r²SCAN-D3 lowered the potential's resting cells by 20 to 75 meV/atom, so the potential's structures are approximate. No glass with Sb and without Ge was compared with measurements. In such selenides this potential has given Sb four Se at 2.72 Å, where measured Ge–Ga–Sb–Se glasses have three at 2.58 Å, so this network may be its artefact.", "check_against_measurements": "None of these values has been checked against measurements.", "atoms_in_the_cell": {"As": 18, "Sb": 10, "Se": 4, "Si": 13, "Te": 35}, "shows_crystalline_order": false, "formation_energy_ev_per_atom": 0.014, "r2scan_gap_ev": 0.618, "r2scan_gap_without_tail_states_ev": 1.3, "hse06_gap_ev": 0.846, "hse06_gap_without_tail_states_ev": 1.654, "relaxation": {"converged": true, "steps": 15, "energy_change_ev": -2.264, "largest_force_left_ev_per_angstrom": 0.035}, "structure_from_the_learned_potential": {"cubic_cell_side_angstrom": 13.809, "positions_angstrom": {"As": [[10.611, 12.42, 13.576], [4.283, 3.588, 1.117], [0.878, 0.411, 12.249], [3.558, 8.192, 9.391], [1.889, 1.448, 5.809], [11.657, 5.851, 7.363], [0.99, 4.533, 3.321], [12.299, 2.895, 9.377], [13.06, 12.638, 11.103], [2.027, 0.946, 2.258], [9.542, 4.627, 7.009], [2.198, 4.936, 6.831], [5.491, 11.271, 3.31], [0.162, 0.014, 0.808], [10.7, 2.175, 12.162], [9.033, 8.817, 0.652], [5.184, 8.896, 2.514], [4.509, 7.961, 7.048]], "Sb": [[10.975, 7.089, 3.584], [4.418, 9.217, 13.726], [3.168, 12.271, 9.198], [12.711, 11.465, 6.802], [7.76, 5.413, 8.85], [1.872, 10.596, 3.855], [9.904, 2.247, 8.328], [4.668, 0.865, 8.43], [0.488, 8.163, 0.955], [7.535, 1.418, 3.085]], "Se": [[7.867, 10.882, 3.753], [8.929, 3.526, 3.683], [7.798, 4.323, 0.219], [11.075, 5.704, 1.33]], "Si": [[13.293, 8.703, 9.368], [1.991, 3.274, 1.571], [7.569, 8.958, 2.563], [8.736, 10.951, 13.44], [12.892, 2.13, 1.073], [2.524, 3.58, 4.878], [10.628, 2.061, 0.702], [4.339, 5.622, 7.509], [9.53, 0.109, 12.023], [5.749, 8.932, 9.981], [9.622, 3.973, 1.569], [8.941, 3.799, 12.099], [11.859, 5.233, 9.648]], "Te": [[7.083, 0.556, 12.533], [0.407, 3.789, 13.484], [9.962, 13.785, 1.976], [10.77, 8.558, 8.684], [4.331, 0.313, 5.625], [0.184, 13.489, 8.806], [7.822, 0.356, 5.688], [4.135, 5.712, 10.019], [9.666, 12.968, 9.701], [0.723, 8.023, 3.768], [8.921, 10.445, 10.95], [10.574, 9.605, 6.11], [10.557, 0.588, 6.084], [0.113, 10.123, 11.39], [6.172, 4.154, 6.726], [2.856, 6.838, 0.134], [0.808, 9.425, 7.337], [4.254, 0.922, 0.89], [2.361, 2.56, 8.216], [12.868, 2.758, 3.547], [5.895, 11.426, 9.92], [0.16, 6.424, 10.357], [1.754, 10.734, 0.987], [4.816, 3.729, 3.754], [4.585, 11.203, 5.856], [11.126, 9.515, 2.066], [8.158, 6.953, 3.949], [3.085, 12.853, 11.951], [7.284, 2.937, 10.423], [6.526, 11.984, 0.251], [9.97, 5.994, 11.218], [6.604, 7.98, 12.166], [7.055, 8.312, 7.814], [13.485, 12.314, 4.236], [12.924, 3.488, 6.848]]}}, "structure_relaxed_by_dft": {"cubic_cell_side_angstrom": 13.809, "positions_angstrom": {"As": [[10.434, 12.454, 13.644], [4.361, 3.797, 1.01], [0.796, 0.396, 11.963], [3.554, 8.206, 9.523], [2.314, 1.703, 5.868], [11.439, 5.468, 7.255], [1.081, 4.513, 3.291], [12.354, 2.739, 9.541], [13.108, 12.437, 10.933], [2.147, 1.005, 2.091], [9.351, 4.228, 7.151], [2.142, 5.517, 6.443], [5.471, 11.519, 3.244], [0.388, 0.006, 0.609], [10.525, 2.105, 12.101], [8.945, 8.807, 0.816], [5.029, 9.129, 2.614], [4.549, 7.971, 7.221]], "Sb": [[10.833, 7.082, 3.821], [4.308, 9.401, 13.801], [2.99, 11.814, 9.115], [12.578, 11.474, 6.86], [7.587, 5.366, 8.885], [1.476, 10.43, 3.568], [9.94, 2.008, 8.571], [4.428, 0.497, 8.876], [0.383, 7.726, 0.681], [7.572, 1.733, 3.299]], "Se": [[7.755, 10.991, 3.863], [9.347, 3.544, 3.672], [7.903, 4.344, 0.301], [11.25, 5.801, 1.371]], "Si": [[13.36, 8.606, 9.092], [2.095, 3.339, 1.513], [7.444, 9.046, 2.68], [8.634, 10.914, 13.536], [13.108, 2.096, 0.945], [2.749, 3.902, 4.899], [10.827, 2.155, 0.62], [4.138, 5.635, 7.595], [9.331, 0.055, 12.048], [5.717, 8.927, 10.232], [9.848, 4.094, 1.505], [8.802, 3.758, 12.086], [11.817, 5.077, 9.571]], "Te": [[6.892, 0.562, 12.42], [0.519, 3.851, 13.417], [10.0, 0.166, 1.975], [10.843, 8.529, 8.51], [4.762, 0.515, 5.833], [0.325, 13.358, 8.71], [8.112, 0.482, 5.736], [4.073, 5.661, 10.118], [9.567, 12.722, 9.801], [0.538, 7.772, 3.552], [9.362, 10.23, 11.212], [10.589, 9.388, 5.883], [10.969, 1.076, 6.136], [0.289, 9.94, 11.167], [6.015, 4.195, 6.819], [2.976, 6.884, 13.77], [0.809, 9.404, 7.05], [4.432, 1.166, 0.798], [2.575, 2.569, 8.346], [13.181, 2.549, 3.48], [5.861, 11.378, 10.017], [0.196, 6.32, 10.031], [0.879, 10.515, 0.761], [4.987, 4.192, 3.579], [4.394, 11.573, 5.765], [10.924, 9.53, 2.416], [7.951, 6.941, 3.944], [3.214, 13.191, 11.622], [6.918, 2.96, 10.663], [6.442, 11.946, 0.229], [10.057, 5.86, 11.258], [6.414, 7.924, 12.462], [7.102, 8.235, 8.13], [13.366, 12.385, 4.35], [13.166, 3.346, 7.11]]}}, "run_times": ["a learned potential's quench at 0.5 K/ps in LAMMPS, 4 melts to a run, 4 runs (399 to 401 atoms): 4,347 to 6,270 s each on 4 vCPUs (AMD EPYC, Intel Xeon).", "a learned potential's quench of 6 small cells in LAMMPS (80 atoms): 188 s on 4 vCPUs (AMD EPYC).", "r²SCAN-D3 relaxation, 6 runs (79 to 81 atoms): 113 to 401 s each on 16 vCPUs (AMD EPYC, Intel Xeon).", "r²SCAN-D3 single point, 6 runs (79 to 81 atoms): 9 to 27 s each on 16 vCPUs (AMD EPYC, Intel Xeon).", "HSE06 single point, 6 runs (79 to 81 atoms): 27 to 50 s each on 16 vCPUs (AMD EPYC, Intel Xeon)."]}